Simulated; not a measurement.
{"material": "amorphous SiO₂/largely crystalline HfO₂ with an oxide layer of 50% Gd and 50% Ta", "family": "dipole layers between amorphous silica and largely crystalline hafnia", "design": {"dopant": "Gd", "codopant": "Ta", "share": 50}, "added_cations_1e14_per_cm2": {"Gd": 3.63, "Ta": 3.63}, "method": "Learned potentials made this structure. NEP89 quenched the two films, and PET-MAD relaxed them, and then, with every mass set to 25 u, melted the middle of the stack at 5000 K, held it at 3200 K for 4.5 ps, cooled it to 1400 K in 9 ps and then to 100 K, and relaxed it. r²SCAN in VASP at 420 eV (PAW, Γ point, dipole correction) then relaxed it for up to 12 steps, towards 0.12 eV/Å. Atoms tagged 0 stayed where the potentials put them, and those tagged 2 moved as one body. A threshold shift is the vacuum step of a blank, which is the same stack with a layer of HfO₂, less this stack's. The learned potential is poor for open 4f shells, so it melted Y in place of Gd, and only the DFT relaxation tells the two apart. There Gd is trivalent, with its 4f electrons held in the core, so their levels are left out of the gap. Our DFT code has no PAW file of Eu, Gd or Yb with 4f in the core, so VASP calculated these cells. The undoped ones are our DFT code's.", "check_against_measurements": "This method missed its check: for six elements, differences between mean shifts were 0.32 V off, where 0.25 was allowed and predicting no change gives 0.44. That supports a large change's direction, and not its size. The other quantities are unchecked. Measured with Gd alone, in other stacks: about −0.35 V from a cap of unknown dose, though +0.11 V without the gate's silicon overlayer (Caraveo-Frescas et al., Applied Physics Letters, 2012).", "limits": "There is no silicon channel, gate metal or fixed charge, and the layer was put at the interface by hand. The potentials have no explicit long-range electrostatics. PET-MAD's energies favour large dipoles more than r²SCAN's do, so it probably exaggerates differences between layers. The slab's free faces can set its gap. The melt's height is fixed by an assumed volume for each oxide, which the added thickness mostly repeats.", "note": "This is one small glass. Its step scatters from glass to glass by 0.6 to 1.2 V, depending on the layer, so only the mean of many is a prediction. A state's shares are of its weight inside VASP's PAW spheres, and another division would give other shares.", "zero_of_the_shifts": "The blank only adds HfO₂ to HfO₂, which should shift nothing, yet its vacuum step lies 0.26 ± 0.05 V from that of the stack with no layer, for an unknown cause. So the zero of these shifts is unsure by about that much, and those from the blank were mostly more negative than the measured ones. This layer's mean shift is negative from the blank and positive from the stack with no layer, so the calculation doesn't show which way it moves a threshold.", "threshold_shift_of_all_cells_V": {"mean": -0.164, "standard_error": 0.07, "cells": 128, "mean_from_the_stack_with_no_layer": 0.1}, "r2SCAN": {"vacuum_step_hafnia_less_silica_eV": -1.053, "slab_gap_eV": 4.049, "highest_filled_state_shares": {"O": 0.95, "Si": 0.0, "Hf": 0.05, "Gd": 0.0, "Ta": 0.0}, "lowest_empty_state_shares": {"O": 0.15, "Si": 0.02, "Hf": 0.01, "Gd": 0.03, "Ta": 0.79}, "threshold_shift_V": -0.843, "largest_force_left_eV_per_angstrom": 0.083, "dopants": {"Gd": {"effective_coordination_number": 5.15, "oxygen_bond_angstrom": 2.285, "share_of_its_oxygens_on_Si": 0.36, "share_of_its_oxygens_on_Hf": 0.41}, "Ta": {"effective_coordination_number": 4.24, "oxygen_bond_angstrom": 1.894, "share_of_its_oxygens_on_Si": 0.33, "share_of_its_oxygens_on_Hf": 0.33}}, "Si_O_Si_bridges": 42, "oxygens_on_one_Si": 12, "O_O_bonds": 0}, "structure_from_the_learned_potentials": {"cell_angstrom": [10.5, 10.5, 30.0], "elements": "O O O O Si Si O Si Si Si Si O O Si O O O O Si O O O Si O O O Si Si O Si Si Si Si O O O O Si O O O Si O Si O O O O Si O O O O O O Si Si O Si O O O O O Si O O O O Si O O Hf O O O O O O O O O O O O O O Hf O Hf O Hf O O Hf O O O O O Hf Hf O Hf O O O O O Hf O Hf Hf Hf O Hf O Hf O Hf O O O O O O Hf Hf Hf O Hf O O O Hf Hf Hf O O O O Hf Hf O Gd Gd O O O O O O O O O Ta Gd Ta O O O Ta O O Gd Ta O O", "tags": "111001101011111101001001001001000101011101111011100000110100111010100101112111121122211222112212121121212222222112221212121211122212112121121112111111111111111111111111", "positions_angstrom": [[0.743, 1.362, 10.893], [3.548, 6.222, 17.196], [1.812, 2.108, 13.194], [1.158, 9.436, 7.521], [10.282, 9.322, 8.327], [6.019, 5.381, 12.732], [5.329, 0.172, 13.452], [3.871, 9.848, 6.835], [0.761, 2.541, 12.014], [7.702, 5.45, 6.787], [5.032, 1.083, 10.627], [3.688, 7.597, 10.364], [1.416, 3.884, 11.312], [6.653, 5.85, 15.567], [4.755, 9.98, 10.633], [7.566, 1.418, 13.965], [6.388, 6.367, 6.588], [9.713, 2.812, 12.513], [8.786, 3.986, 9.18], [4.925, 8.612, 6.665], [10.305, 4.404, 9.32], [4.45, 1.598, 9.157], [5.206, 7.167, 7.348], [10.496, 10.022, 12.524], [5.641, 7.363, 8.913], [8.546, 9.056, 5.747], [3.494, 9.207, 9.978], [4.771, 2.083, 7.644], [7.656, 3.997, 6.052], [1.116, 4.903, 10.057], [1.164, 9.407, 5.909], [3.706, 4.853, 8.244], [9.131, 0.048, 6.15], [4.662, 5.074, 9.563], [3.899, 6.18, 7.308], [8.119, 3.526, 10.538], [9.299, 10.493, 7.78], [8.532, 3.867, 12.068], [7.785, 9.658, 12.731], [5.967, 6.358, 11.413], [9.624, 7.906, 7.867], [0.69, 10.245, 11.071], [2.581, 4.848, 15.162], [9.282, 9.051, 13.118], [6.532, 1.146, 11.328], [0.422, 7.996, 5.501], [4.11, 1.888, 11.697], [9.291, 5.276, 12.146], [4.985, 6.577, 10.144], [3.931, 3.467, 7.412], [6.352, 2.299, 7.511], [4.395, 0.877, 6.6], [0.125, 0.099, 5.444], [2.744, 9.601, 5.651], [9.517, 7.75, 12.178], [4.636, 7.421, 17.282], [9.46, 7.758, 6.231], [1.714, 9.566, 17.129], [7.792, 2.586, 6.858], [8.871, 6.288, 6.011], [7.036, 4.096, 12.701], [9.406, 8.683, 14.671], [6.612, 6.273, 13.966], [8.246, 1.367, 5.868], [6.871, 0.527, 12.841], [8.867, 2.793, 8.069], [4.213, 2.629, 14.708], [2.251, 5.004, 8.942], [7.91, 5.144, 8.392], [10.398, 6.435, 12.069], [3.472, 9.816, 8.423], [10.352, 9.504, 9.91], [1.847, 2.414, 19.147], [3.034, 0.025, 14.693], [1.457, 9.52, 24.553], [8.194, 7.688, 18.865], [8.144, 5.869, 16.298], [8.381, 2.627, 20.848], [3.172, 5.984, 20.879], [6.7, 6.022, 24.556], [3.177, 9.488, 20.918], [8.372, 4.536, 18.981], [1.772, 7.77, 22.737], [9.515, 9.525, 24.504], [9.511, 6.029, 24.511], [8.441, 0.904, 19.024], [0.614, 0.764, 18.865], [5.552, 0.772, 24.125], [4.302, 4.279, 22.543], [8.144, 6.025, 23.034], [5.656, 9.414, 20.284], [4.364, 7.726, 20.47], [4.302, 0.772, 22.538], [7.028, 4.274, 22.74], [7.0, 6.013, 19.398], [7.026, 0.773, 22.74], [3.534, 7.455, 14.152], [4.258, 6.032, 24.501], [8.44, 6.08, 20.932], [5.686, 6.033, 20.843], [5.556, 4.274, 24.128], [4.617, 0.73, 20.38], [7.026, 7.774, 22.743], [4.37, 4.296, 20.418], [1.775, 0.772, 22.736], [9.554, 0.774, 22.55], [9.514, 2.523, 24.505], [6.701, 9.524, 24.556], [1.772, 4.276, 22.731], [2.89, 9.521, 23.02], [4.259, 9.525, 24.493], [9.828, 0.785, 20.46], [1.814, 9.558, 19.234], [0.309, 0.772, 24.131], [9.553, 4.276, 22.551], [5.552, 7.773, 24.129], [0.46, 2.55, 20.716], [0.31, 4.273, 24.132], [4.315, 8.935, 16.856], [0.307, 7.771, 24.134], [0.424, 9.493, 20.727], [1.456, 6.018, 24.554], [8.407, 9.507, 20.759], [1.457, 2.526, 24.547], [5.768, 4.345, 18.822], [3.114, 2.596, 20.832], [7.113, 2.596, 19.163], [2.892, 6.024, 23.023], [8.142, 9.524, 23.032], [4.259, 2.524, 24.492], [9.812, 4.239, 20.439], [6.7, 2.523, 24.552], [0.202, 5.912, 17.122], [2.855, 4.272, 18.8], [8.144, 2.523, 23.031], [9.701, 7.794, 20.365], [2.891, 2.525, 23.018], [0.339, 8.019, 18.64], [5.617, 2.548, 20.622], [9.554, 7.77, 22.55], [0.437, 5.936, 20.166], [1.687, 6.172, 18.547], [7.262, 9.771, 18.925], [4.301, 7.772, 22.54], [9.382, 7.935, 16.732], [3.93, 3.982, 16.649], [4.412, 5.03, 12.902], [1.067, 6.241, 13.189], [3.13, 0.726, 19.061], [7.939, 2.871, 17.242], [0.764, 6.357, 10.686], [0.14, 0.713, 15.537], [5.512, 7.342, 18.662], [5.97, 0.912, 18.725], [2.873, 7.786, 19.042], [3.635, 1.488, 13.503], [4.868, 8.954, 14.831], [1.822, 0.566, 16.134], [9.853, 3.331, 15.644], [5.822, 4.555, 15.872], [2.202, 9.667, 10.862], [9.426, 4.296, 17.068], [7.95, 9.693, 17.002], [0.172, 3.655, 18.461], [8.578, 1.282, 15.85], [2.85, 5.834, 13.71], [2.37, 2.175, 17.002], [5.849, 7.192, 16.12]]}, "structure_after_r2SCAN": {"cell_angstrom": [10.5, 10.5, 30.0], "elements": "O O O O Si Si O Si Si Si Si O O Si O O O O Si O O O Si O O O Si Si O Si Si Si Si O O O O Si O O O Si O Si O O O O Si O O O O O O Si Si O Si O O O O O Si O O O O Si O O Hf O O O O O O O O O O O O O O Hf O Hf O Hf O O Hf O O O O O Hf Hf O Hf O O O O O Hf O Hf Hf Hf O Hf O Hf O Hf O O O O O O Hf Hf Hf O Hf O O O Hf Hf Hf O O O O Hf Hf O Gd Gd O O O O O O O O O Ta Gd Ta O O O Ta O O Gd Ta O O", "tags": "111001101011111101001001001001000101011101111011100000110100111010100101112111121122211222112212121121212222222112221212121211122212112121121112111111111111111111111111", "positions_angstrom": [[0.761, 1.519, 10.916], [3.258, 6.609, 17.187], [1.791, 2.372, 13.226], [1.158, 9.436, 7.521], [10.282, 9.322, 8.327], [5.964, 5.539, 12.749], [5.303, 0.439, 13.442], [3.871, 9.848, 6.835], [0.752, 2.728, 12.021], [7.702, 5.45, 6.787], [4.983, 1.166, 10.645], [3.669, 7.654, 10.37], [1.42, 4.083, 11.341], [6.436, 6.188, 15.562], [4.703, 10.057, 10.696], [7.523, 1.722, 13.856], [6.388, 6.367, 6.588], [9.715, 3.023, 12.51], [8.786, 3.986, 9.18], [4.925, 8.612, 6.665], [10.308, 4.381, 9.331], [4.45, 1.598, 9.157], [5.206, 7.167, 7.348], [10.474, 10.175, 12.495], [5.641, 7.363, 8.913], [8.546, 9.056, 5.747], [3.471, 9.27, 9.996], [4.771, 2.083, 7.644], [7.656, 3.997, 6.052], [1.084, 5.012, 10.024], [1.164, 9.407, 5.909], [3.706, 4.853, 8.244], [9.131, 0.048, 6.15], [4.644, 5.105, 9.575], [3.899, 6.18, 7.308], [8.083, 3.568, 10.542], [9.299, 10.493, 7.78], [8.487, 4.018, 12.05], [7.751, 9.883, 12.716], [5.952, 6.461, 11.399], [9.624, 7.906, 7.867], [0.681, 10.391, 11.051], [2.433, 5.116, 15.08], [9.234, 9.246, 13.084], [6.498, 1.272, 11.272], [0.422, 7.996, 5.501], [4.072, 2.046, 11.664], [9.194, 5.455, 11.977], [4.956, 6.619, 10.145], [3.931, 3.467, 7.412], [6.352, 2.299, 7.511], [4.395, 0.877, 6.6], [0.125, 0.099, 5.444], [2.744, 9.601, 5.651], [9.424, 7.935, 12.134], [4.343, 7.81, 17.227], [9.46, 7.758, 6.231], [1.415, 10.06, 17.094], [7.792, 2.586, 6.858], [8.871, 6.288, 6.011], [7.024, 4.291, 12.737], [9.338, 8.922, 14.642], [6.479, 6.53, 13.95], [8.246, 1.367, 5.868], [6.842, 0.745, 12.805], [8.867, 2.793, 8.069], [4.115, 2.849, 14.81], [2.251, 5.004, 8.942], [7.91, 5.144, 8.392], [10.292, 6.619, 11.936], [3.472, 9.816, 8.423], [10.356, 9.611, 9.898], [1.521, 2.853, 19.126], [2.898, 0.293, 14.604], [1.127, 10.0, 24.481], [7.896, 8.146, 18.844], [7.905, 6.28, 16.313], [8.058, 3.1, 20.792], [2.814, 6.47, 20.742], [6.37, 6.502, 24.484], [2.859, 9.955, 20.862], [8.061, 5.004, 18.951], [1.442, 8.25, 22.664], [9.185, 10.005, 24.431], [9.181, 6.509, 24.438], [8.125, 1.373, 18.982], [0.298, 1.215, 18.862], [5.222, 1.252, 24.052], [3.972, 4.759, 22.471], [7.814, 6.505, 22.962], [5.335, 9.882, 20.204], [4.071, 8.218, 20.404], [3.972, 1.252, 22.466], [6.698, 4.754, 22.668], [6.698, 6.478, 19.357], [6.697, 1.253, 22.668], [3.394, 7.603, 13.938], [3.928, 6.512, 24.429], [8.099, 6.558, 20.888], [5.342, 6.5, 20.77], [5.226, 4.754, 24.056], [4.305, 1.205, 20.323], [6.696, 8.254, 22.67], [4.058, 4.754, 20.358], [1.445, 1.252, 22.664], [9.224, 1.253, 22.478], [9.184, 3.003, 24.433], [6.371, 10.004, 24.484], [1.442, 4.756, 22.658], [2.56, 10.001, 22.948], [3.929, 10.004, 24.421], [9.507, 1.249, 20.421], [1.492, 10.03, 19.204], [-0.021, 1.252, 24.059], [9.223, 4.756, 22.479], [5.222, 8.253, 24.056], [0.147, 3.004, 20.704], [-0.02, 4.752, 24.059], [4.026, 9.287, 16.695], [-0.023, 8.25, 24.062], [0.093, 9.96, 20.694], [1.126, 6.498, 24.482], [8.08, 9.982, 20.7], [1.127, 3.005, 24.475], [5.449, 4.806, 18.766], [2.806, 3.054, 20.79], [6.812, 3.053, 19.108], [2.562, 6.503, 22.95], [7.812, 10.004, 22.96], [3.929, 3.004, 24.42], [9.498, 4.686, 20.402], [6.371, 3.003, 24.48], [-0.024, 6.314, 17.205], [2.538, 4.69, 18.788], [7.814, 3.003, 22.958], [9.389, 8.253, 20.332], [2.561, 3.005, 22.946], [0.086, 8.471, 18.656], [5.3, 3.019, 20.546], [9.224, 8.25, 22.478], [0.094, 6.39, 20.151], [1.466, 6.632, 18.628], [6.966, 10.237, 18.872], [3.971, 8.252, 22.468], [9.187, 8.33, 16.743], [3.713, 4.337, 16.684], [4.374, 5.13, 12.878], [0.948, 6.409, 13.051], [2.823, 1.19, 19.026], [7.682, 3.321, 17.215], [0.657, 6.498, 10.54], [-0.051, 1.133, 15.382], [5.222, 7.803, 18.605], [5.667, 1.377, 18.668], [2.621, 8.296, 18.955], [3.622, 1.746, 13.512], [4.661, 9.163, 14.672], [1.629, 0.98, 15.999], [9.621, 3.775, 15.621], [5.625, 4.88, 15.847], [2.174, 9.767, 10.848], [9.171, 4.728, 17.058], [7.727, 10.134, 16.984], [-0.152, 4.044, 18.476], [8.381, 1.69, 15.838], [2.731, 5.962, 13.547], [2.057, 2.56, 16.964], [5.58, 7.503, 16.088]]}, "run_times": ["melt and quench of 2 cells with the learned potential PET-MAD, 64 runs (168 atoms): 2,312 to 5,656 s each on 4 vCPUs (AMD EPYC, Intel Xeon).", "r²SCAN relaxation in VASP, 128 runs (168 atoms): 1,260 to 5,704 s each on 16 vCPUs (AMD EPYC, Intel Xeon).", "HSE06 single point in VASP, 4 runs (168 atoms): 2,047 to 4,325 s each on 16 vCPUs (AMD EPYC)."]}